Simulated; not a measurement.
{"formula": "TmPt3", "space_group": "Pm-3m", "property": "relaxed structure and ground state", "method": {"name": "MS2", "program": "VASP 6.6.1", "in_general": "The crystal is relaxed with density functional theory in VASP, a plane-wave PAW code, using MS2, a meta-GGA functional, with spin. DFT starts from a learned potential's guess (PET-MAD or PET-OMat) where that lies near the starting structure, and from the starting structure too where the guess goes far. A few collinear magnetic orders are tried wherever a moment survives, and the relaxation keeps the starting symmetry unless such an order lowers it. All this is at 0 K, for perfectly ordered crystals, without zero-point energy, spin–orbit coupling, a Hubbard U or long-range dispersion forces. VASP gives the energies, forces and stresses, and our own optimiser moves the atoms and the cell, with the stress corrected for the finite cutoff. In our tests, runs on one structure settled in states up to 0.17 eV per atom apart, and volumes were up to 8% too small.", "caveats": ["Holding 4f in the core can leave false steps in formation energy against La and Lu, which keep it in the valence. We haven't measured them in MS2. A frozen 4f shell overstates the lanthanides' contraction. In our r²SCAN tests against measured cells, insulators' volumes were typically 2% too large with Pr or Nd and 1 to 2% too small with Dy to Tm, against 0.5% too large with Y, La or Lu.", "Our PAW files hold the 4f electrons of Tm in the core, as those of a trivalent ion, so its 4f moments and levels are left out unless a method treats that shell by name."]}, "notes": ["Tm is calculated as trivalent, with its 4f electrons held in the core, so their moment and levels are left out.", "Holding 4f in the core can leave false steps in formation energy against La and Lu, which keep it in the valence. We haven't measured them in MS2. A frozen 4f shell overstates the lanthanides' contraction. In our r²SCAN tests against measured cells, insulators' volumes were typically 2% too large with Pr or Nd and 1 to 2% too small with Dy to Tm, against 0.5% too large with Y, La or Lu."], "values": {"volume_Å3_per_atom": 16.25, "density_g_per_cm3": 19.27, "formation_energy_eV_per_atom": -1.068, "band_gap_eV": 0.0, "magnetic_order_without_4f_moments": "none"}, "structure": {"cell": {"a": 4.021}, "sites": [["Tm", "1a", 0, 0, 0], ["Pt", "3c", 0, 0.5, 0.5]], "relaxed_in": "MS2", "starting_structure": "a measured one from the Crystallography Open Database", "before_relaxation": {"space_group": "Pm-3m", "cell": {"a": 4.04}, "sites": [["Tm", "1a", 0, 0, 0], ["Pt", "3c", 0, 0.5, 0.5]]}}, "measured": ["Measured at an unlisted temperature: a = 4.040 Å (Erdmann and Keller, Journal of Solid State Chemistry 7, 40, 1973; COD 1523571). The relaxed volume is 1.4% smaller."], "notes_on_the_results": {"notes": ["Relaxed TmPt₃: space group Pm-3m, 4 atoms in the primitive cell, 16.25 Å³ per atom, 19.27 g/cm³", "Neighbours: Tm has 12 Pt at 2.84 Å [cuboctahedron]. Pt has 4 Tm at 2.84 Å and 8 Pt at 2.84 Å [cuboctahedron].", "Formation energy: −1.068 eV per atom, from hcp Tm (space group P6_3/mmc) and fcc Pt (space group Fm-3m).", "Magnetism: no moments. No lower state came from starting with parallel spins. Tm's 4f moment is left out, since its 4f electrons are held in the core.", "Band gap (MS2): none, so it is a metal. The density of states at the Fermi level, averaged over about 0.1 eV, is 0.70 per eV per atom."]}, "run_times": {"this_calculation": ["VASP, MS2 single point, 3 runs (4 atoms, light settings): from 28 s (500 k-points) to 57 s (500 k-points, spin-polarised) on 4 vCPUs (AMD EPYC), summing to 2.0 min.", "The learned potential PET-OMat, finite-difference Hessian to precondition DFT's relaxation, 2 runs (4 atoms): 6 to 9 s each on 4 vCPUs.", "VASP, MS2 relaxation (4 atoms, 500 k-points, 4 steps): 1.7 min on 4 vCPUs (AMD EPYC).", "VASP, MS2 relaxation (4 atoms, 13×13×13 k-mesh, 3 steps): 94 s on 16 vCPUs (Intel Xeon).", "VASP, MS2 single point with band energies (4 atoms, 686 k-points, bands at 100 k-points): 82 s on 4 vCPUs (Intel Xeon).", "Together these used 46 vCPU-minutes."]}}